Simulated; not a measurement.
{"formula": "Cu15AuAl4", "space_group": "P4/mmm", "property": "Mössbauer parameters", "of": {"nucleus": "197Au"}, "method": {"name": "r²SCAN", "program": "dft", "known_error": "In our tests on ten salts, and no alloy, its splittings missed the measured ones by 0.4 mm/s on average, and by as much where they were small."}, "notes": ["The parameters are for atoms at rest. They are calculated with harder PAW data than usual. Velocities are for the γ ray of 77.3 keV. The splitting has the sign of eQVzz, for the ground level's tabulated quadrupole moment Q of +547 mb (Stone, IAEA, INDC(NDS)-0833, 2021).", "Spin–orbit coupling is left out, which can move the gradients at and beside Au. In our tests it moved some heavy elements' by next to nothing, and Bi's in Bi₂Se₃ by over half.", "The line was fitted to shifts from −1.47 to +2.45 mm/s, so one outside that range may be further off."], "values": {"sites": {"Au": {"isomer_shift_mm_per_s": null}}}, "structure": {"cell": {"a": 3.677, "c": 18.159}, "sites": [["Cu", "1a", 0, 0, 0], ["Cu", "2e", 0, 0.5, 0.5], ["Cu", "2g", 0, 0, 0.2046], ["Cu", "2g", 0, 0, 0.4012], ["Cu", "4i", 0, 0.5, 0.106], ["Cu", "4i", 0, 0.5, 0.3028], ["Au", "1c", 0.5, 0.5, 0], ["Al", "2h", 0.5, 0.5, 0.2034], ["Al", "2h", 0.5, 0.5, 0.4016]], "relaxed_in": "r²SCAN", "starting_structure": "a calculated one from the Alexandria database"}, "ground_state": {"method": "r²SCAN", "program": "dft", "energy_above_hull_meV_per_atom": 15, "magnetic_order": "none"}, "notes_on_the_results": {"notes": ["At Au the isomer shift comes out as +2.93 mm/s.", "At Au the calculation gives a quadrupole splitting of −0.01 mm/s, from Vzz = −0.060 along c and η = 0 (a coarser mesh of k-points changes it by 0.02 mm/s), with Vzz in 10²¹ V/m². The mesh changes the quadrupole splitting by more than its size, so it isn't given as a value.", "By Löwdin's projections, Au's d orbitals hold 9.73 electrons, and dxy + dx²−y² − (dxz + dyz)/2 − dz² is +0.01, with z along the axis of Vzz. These counts move charge from anions to cations, so they compare only between sites with like neighbours, and to about 0.03 electron. A positive imbalance makes Vzz more positive, but uneven p orbitals, which aren't counted, often outweigh it.", "The isomer shift is against a source in Pt, from the density at the nucleus by a straight line that is fitted to the measured shifts of 12 sites. It misses those by nearly a fifth of their range, so the shift isn't given as a value."]}, "run_times": {"this_property": ["r²SCAN single point with electric field gradients, 2 runs (20 atoms, 800 eV cutoff): 76 s (392 k-points) and 2.2 min (864 k-points) on 16 vCPUs (Intel Xeon).", "r²SCAN single point (20 atoms, 900 k-points): 80 s on 16 vCPUs (Intel Xeon).", "Together these used 76 vCPU-minutes."]}}